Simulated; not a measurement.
{"formula": "Rb2MnCl4", "space_group": "I4/mmm", "property": "relaxed structure and formation energy", "method": {"name": "r²SCAN+U+rVV10 (U = 1.7 eV on Mn)", "program": "dft", "known_error": "On oxides and halides with a U in our tests, it missed measured formation enthalpies by 0.03 eV per atom and volumes by 2% on average. Its competing phases and elements may have used one too. Put on one zero, their energies agreed within 0.13 meV per atom in nine of ten, but about one magnetic run in fifty ended in another state."}, "notes": ["A learned potential took the relaxation's first steps, and DFT finished it. No distortion of lower symmetry was looked for, except any that an order of spins or orbitals brings, so the crystal may be unstable against one.", "The hull is built from a list of measured and predicted phases of these elements, in the same method. Most of those were relaxed by a learned potential and then loosely by DFT, which in a few left the potential's cell as it was.", "The energies of the metals with a U, and of O₂, F₂ and Cl₂, each have a shift that is fitted to measured formation enthalpies.", "A label such as Cl1 counts that element's sites, in the structure's order.", "The formation energy is relative to bcc Rb, Mn's fitted energy and Cl₂'s fitted energy.", "Its gap is called direct or indirect in the zone of the magnetic cell, which is twice as large as the crystal's primitive cell and folds its bands.", "In our tests on five chlorides and bromides, the gap in r²SCAN with a U was up to 1.5 eV too narrow.", "r²SCAN+U+rVV10 can choose the wrong magnetic order, or give one to a crystal that really has none."], "values": {"formation_energy_eV_per_atom": -2.028, "energy_above_hull_meV_per_atom": 0, "band_gap_eV": 4.65, "gap_is_direct": false, "least_direct_gap_eV": 4.72, "density_g_per_cm3": 3.02, "volume_Å3_per_atom": 28.92, "magnetic_order": "antiferromagnetic", "kind_of_order_is_decided_in_this_method": true, "net_moment_μB_per_formula_unit": 0.0, "dimensions_of_bonding": 3, "is_polar": false, "nearest_neighbours_Å": {"Mn–Cl": 2.51, "Rb–Cl": 3.23}, "neighbours": {"Rb": "9 Cl (1 at 3.23, 4 at 3.39 and 4 at 3.56 Å)", "Mn": "6 Cl (4 at 2.51 and 2 at 2.54 Å) [MnCl₆ octahedron]", "Cl1": "2 Mn at 2.51 Å (180° apart) and 4 Rb at 3.39 Å", "Cl2": "1 Mn at 2.54 Å and 5 Rb (1 at 3.23 and 4 at 3.56 Å)"}, "lowest_mixture_of_other_formulas": [{"formula": "Rb3Mn2Cl7", "space_group": "I4/mmm", "share_of_atoms": 0.857, "formation_energy_eV_per_atom": -1.992, "structure_is_from": "the Materials Project"}, {"formula": "RbCl", "space_group": "Pm-3m", "share_of_atoms": 0.143, "formation_energy_eV_per_atom": -2.226, "structure_is_from": "the Materials Project"}], "energy_above_that_mixture_meV_per_atom": -3}, "measured": ["Measured at an unlisted temperature: a = 5.050 Å and c = 16.140 Å (Goodyear et al., Acta Crystallographica B 33, 2932, 1977; COD 2106322). The relaxed volume is 1.6% smaller. In the measured cell, the relaxed fractional coordinates put every atom within 0.05 Å of its measured place.", "The measured magnetic order is antiferromagnetic, at low temperature (quoted by Pich and Schwabl, arXiv:cond-mat/9310049, 1993).", "The measured Néel temperature is about 57 K, by neutron diffraction (Gurewitz et al., Physical Review Letters, 1970).", "A real order can be non-collinear, or repeat over a longer distance than any of the few arrangements that are calculated.", "Measured: density 2.96 g/cm³ (K2NiF4 type, pycnometry).", "Measured: volume 29.40 Å³/atom (diffraction)."], "structure": {"cell": {"a": 5.015, "c": 16.096}, "sites": [["Rb", "4e", 0, 0, 0.3582], ["Mn", "2a", 0, 0, 0], ["Cl", "4c", 0, 0.5, 0], ["Cl", "4e", 0, 0, 0.1576]], "relaxed_in": "r²SCAN+U+rVV10 (U = 1.7 eV on Mn)", "before_relaxation": {"source": "a measured one from the Crystallography Open Database", "space_group": "I4/mmm", "cell": {"a": 5.05, "c": 16.14}, "sites": [["Rb", "4e", 0, 0, 0.3551], ["Mn", "2a", 0, 0, 0], ["Cl", "4c", 0, 0.5, 0], ["Cl", "4e", 0, 0, 0.1546]]}}, "notes_on_the_results": {"notes": ["Through its 6 Cl, Mn shares corners with 4 Mn (Mn–Cl–Mn 180°). That count leaves out Rb.", "The RbCl in the mixture lies 5 meV per atom below its usual form, which is in space group Fm-3m (COD 9009736).", "Only estimates put some other structures of this formula higher, so one may still be lower. They rest on stored DFT results in the DFT code's r²SCAN+U, shifted by a fit to the scale of the DFT code's r²SCAN+U+rVV10. Only the shift depends on structures that a learned potential relaxed. The nearest are in space groups Pnma, Pna2_1 and P2_1/m, and are estimated to lie about 35, 35 and 50 meV per atom higher.", "The relaxed crystal is itself among the listed phases, one from the Materials Project, and the Materials Project or the COD lists a sample in its space group.", "Occupations of the d shells' natural orbitals, out of 1 for each spin, with U = 1.7 eV on Mn: Mn, majority 1.00 × 3, 0.99 × 2 and minority 0.10 × 2, 0.03 × 3."]}, "run_times": {"relaxation_and_ground_state": ["r²SCAN+U+rVV10 single point, 7 runs (spin-polarised): from 5 s (7 atoms, 75 k-points) to 12 s (7 atoms, 243 k-points) on 4 vCPUs (AMD EPYC), summing to 53 s.", "r²SCAN+U+rVV10 single point, 2 runs (14 atoms, spin-polarised): 7 s (36 k-points, light settings) and 11 s (120 k-points) on 16 vCPUs (AMD EPYC).", "r²SCAN+U+rVV10 relaxation (7 atoms, 75 k-points, spin-polarised, 5 steps): 9 s on 4 vCPUs (AMD EPYC).", "r²SCAN+U+rVV10 single point with band energies, 2 runs (14 atoms, 120 k-points, spin-polarised): 9 s (bands at 13 k-points) and 14 s (bands at 33 k-points) on 16 vCPUs (AMD EPYC).", "Together these used 15 vCPU-minutes."]}}